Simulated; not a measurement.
{"formula": "MgAg8In2", "space_group": "C2/m", "property": "Bader charges", "method": {"name": "r²SCAN, with Bader's analysis of the density", "program": "our DFT code", "known_error": "In our tests on over 100 crystals, our DFT code's and VASP's mean charges of an element differed by 0.01 e in the median, and by about 0.3 e at most, in perchlorates, where our DFT code's match a calculation with all the electrons."}, "notes": ["Sites are numbered by element in the order of the structure's list, and are given only where an element's atoms differ by 0.05 e or more.", "A Bader charge is not an oxidation state: in a salt it's usually smaller, and in an alloy it also counts how the atoms share the space.", "Our own script averages the atoms' charges, and gives any maximum of the density on a bond between two like atoms of a non-metal or metalloid to those atoms.", "Electrons between the atoms, as in an electride, count as an atom's unless the density has a maximum there."], "values": {"mean_charges_e": {"Mg": 1.57, "Ag": -0.28, "In": 0.35}, "charges_of_unlike_sites_e": {"Ag1": -0.22, "Ag2": -0.26, "Ag3": -0.37, "Ag4": -0.29}, "mean_basin_volumes_Å3": {"Mg": 6.2, "Ag": 19.5, "In": 19.0}}, "structure": {"cell": {"a": 15.136, "b": 4.126, "c": 6.69, "beta": 106.38}, "sites": [["Mg", "2a", 0, 0, 0], ["Ag", "4i", 0.0884, 0, 0.4526], ["Ag", "4i", 0.178, 0, 0.9152], ["Ag", "4i", 0.3658, 0, 0.8163], ["Ag", "4i", 0.4566, 0, 0.2699], ["In", "4i", 0.2771, 0, 0.3499]], "relaxed_in": "r²SCAN", "starting_structure": "a calculated one from the Alexandria database"}, "ground_state": {"method": "r²SCAN", "program": "our DFT code", "energy_above_hull_meV_per_atom": 12, "magnetic_order": "none"}, "run_times": {"this_property": ["Our DFT code, r²SCAN single point with Bader charges (11 atoms, 450 k-points): 20 s on 16 vCPUs (AMD EPYC)."]}}